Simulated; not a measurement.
{"formula": "NaLi2SbCl8", "space_group": "P-1", "property": "refractive index and optical absorption", "method": {"name": "r²SCAN+rVV10 by independent particles, moved to HSE06's gap, without excitons, local fields, phonons or spin–orbit coupling", "program": "dft", "known_error": "In our tests on 54 crystals with direct gaps over 1.2 eV, it missed the refractive index measured below the gap by 3% on average, while Abbe numbers were about a quarter too high, and absorption near the edge was often only half the measured."}, "notes": ["If p, d or f levels of Sb form a band edge, spin–orbit coupling mixes them, which can brighten a weak or forbidden transition, though not one that parity forbids, and can shrink the spread between polarisations.", "The onsets share the error of HSE06's gap. In our tests on 31 oxides and halides of Zn, Cd, Ga, In, Ge, Sn or Sb, HSE06's gap was nearly always narrower than the measured one, by 0.55 eV on average.", "The remaining notes are on the crystal's structure and ground state.", "The gap of a halide in r²SCAN+rVV10 is typically 25 to 35% too narrow, by our tests."], "caution": "The crystal's structure or ground state is in some doubt; see the notes after the results.", "structure": {"cell": {"a": 6.276, "b": 7.389, "c": 7.44, "alpha": 65.73, "beta": 90.03, "gamma": 73.6}, "sites": [["Na", "1a", 0, 0, 0], ["Li", "2i", 0.5127, 0.5057, 0.8019], ["Sb", "1g", 0, 0.5, 0.5], ["Cl", "2i", 0.2355, 0.7238, 0.4004], ["Cl", "2i", 0.2305, 0.3047, 0.817], ["Cl", "2i", 0.2377, 0.2777, 0.3749], ["Cl", "2i", 0.3022, 0.7551, 0.8929]], "relaxed_in": "r²SCAN+rVV10", "starting_structure": "a calculated one from the Alexandria database"}, "values": {"refractive_index_at_long_wavelengths": 1.78, "electronic_permittivity": 3.19, "refractive_index_at_589_nm": 1.9, "refractive_index_at_589_nm_by_polarisation": {"at 24° from b": 1.76, "at 23° from c": 1.91, "at 28° from a": 2.02}, "birefringence_at_long_wavelengths": 0.12, "birefringence_at_589_nm": 0.269, "abbe_number": null, "onset_of_direct_absorption_at_1_per_μm_eV": 2.49, "onset_above_band_gap_eV": 0.08, "onset_of_direct_absorption_at_10_per_μm_eV": 2.61, "direct_absorption_at_589_nm_per_μm": 0, "efficiency_of_an_ideal_solar_cell_0.5_μm_thick_by_direct_absorption_percent": 11.9}, "ground_state": {"method": "r²SCAN+rVV10", "program": "dft", "energy_above_hull_meV_per_atom": 69, "magnetic_order": "none"}, "notes_on_the_results": {"notes": ["Every transition is moved up by 0.82 eV, which makes the least direct gap 2.48 eV, as in HSE06. The band gap in HSE06 is 2.41 eV, and without phonons nothing is absorbed between the two.", "The transition across r²SCAN+rVV10's least direct gap, at Γ, is weak: its Kane energy 2|p|²/m is 0.21 eV, as a mean over polarisations. No transition at that point up to 3.0 eV higher has a mean Kane energy of 1 eV.", "Some polarisation reaches 1 per μm at 2.48 eV, and at 2.59 eV all of them do, a spread of 0.11 eV. The first polarisation lies at 13° from a and the last at 25° from b, 75° apart.", "Up to 9 eV, the mean ε₂, smoothed by 0.1 eV, has peaks of 2.0 at 2.8 eV, 0.64 at 4.2 eV and 6.7 at 7.4 eV.", "The mean index rises by 0.4151 from 656 to 486 nm, for an Abbe number of 2.2, which doesn't count, since the crystal absorbs at or near those wavelengths.", "Sunlight (AM1.5G) offers 7.3 mA/cm² above the band gap of 2.41 eV, of which a film 500 nm thick on a mirror, with no reflection at its front, absorbs 6.1 by direct transitions. With only the radiative loss of a perfect absorber with that gap, a film's efficiency would be 11.9%.", "The remaining notes are on the crystal's structure and ground state.", "The crystal's relaxation moved far from the starting structure."]}, "run_times": {"this_property": ["HSE06 single point with band energies (12 atoms, 36 k-points, bands at 7 k-points): 25 s on 16 vCPUs (Intel Xeon).", "r²SCAN+rVV10 single point with independent-particle optics (12 atoms, 64 k-points, 98 bands, k·p interpolation between the k-points): 30 s on 16 vCPUs (Intel Xeon).", "r²SCAN+rVV10 single point with independent-particle optics (12 atoms, 64 k-points, 1 k-point for the optics, 22 empty bands): 12 s on 16 vCPUs (Intel Xeon).", "Together these used 18 vCPU-minutes."]}}